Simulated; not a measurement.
{"material": "amorphous As₄₇Se₅₃", "family": "infrared chalcogenide glasses", "design": {"base": "As", "second": "Se", "second_percent": 53, "third": null, "third_percent": 0, "fourth": null, "fourth_percent": 0}, "nominal_atomic_percent": {"As": 47.0, "Se": 53.0}, "method": "One cell of this glass, which learned potentials quenched from the melt and DFT then relaxed. One cell's values scatter about the glass's. The melts were cooled under a load, which was chosen to bring six trial glasses near their measured densities. So fast a quench leaves more disorder than a real glass has, and the composition may really crystallise or unmix. VASP then calculated the cells in r²SCAN+rVV10 at one k-point, without spin. A cell counts as relaxed if no force is over 0.15 eV/Å. A learned potential proposes how the ions follow a strain or a field, and directions in which it slides are pinned. That can leave one cell's modulus a fifth too high. The moduli are Voigt's averages, an upper bound. Neighbours are counted within 0.4 Å of the sum of their covalent radii but not across four-membered rings, and their means are over the atoms. The mean bond length averages each kind of bond's median. The formation energy is from the elements' crystals and molecules, whose runs had their own cutoff and k-meshes, with no correction. The electrons' responses are plain r²SCAN's. The spectrum is of independent electrons on a finer mesh, with the empty bands raised by HSE06's shift. Tauc's line is fitted where α is 100,000 to 400,000 per cm. The index is at 1550 nm, from that spectrum alone. The index leaves out the defects' absorption, below the Tauc gap or under 0.25 eV in r²SCAN. A nearly gapless cell's index can be a fifth from the others'.", "check_against_measurements": {"summary": "Against measurements on chalcogenide films and glasses, this method's mean error, and its root-mean-square error in a change, were: density 3% low and 4% (32 cases, and 1 with no value); Young's modulus 14% low and 20% (32 cases); index 7% high and 11% (18 cases); dielectric constant κ 4% high and 24% (8 cases, and 2 with no value); Tauc gap 22% low and 29% (27 cases). Over amorphous materials of all sorts, they were 1% high and 2% for 50 bond lengths, and 1% high and 13% for 53 coordination numbers. Between like materials the Tauc gap did no better than predicting no change. There were too few cases to judge dielectric constant κ. No formation energy or thermal conductivity was compared.", "properties": {"density": {"bar": "met", "least_change_taken_as_resolved": "10%"}, "Young's modulus": {"bar": "missed, with an error in a change of 20%, against a bar of 13% and 44% for predicting no change", "least_change_taken_as_resolved": "22%"}, "refractive index": {"bar": "missed, with an error in a change of 11%, against a bar of 3.5% and 22% for predicting no change", "least_change_taken_as_resolved": "13%"}, "mean bond length": {"bar": "missed, with an error in a change of 2.7% among films, against a bar of 2% and 22% for predicting no change", "least_change_taken_as_resolved": "4%"}, "mean coordination number": {"bar": "missed, with an error in a change of 13% (15% among films), against a bar of 10% and 69% for predicting no change", "least_change_taken_as_resolved": "17%"}}, "failed": {"Tauc gap, between like materials": "an error in a change of 29%, against a bar of 9% and 24% for predicting no change"}}, "atoms_in_the_cell": {"As": 48, "Se": 54}, "density_g_per_cm3": 4.412, "youngs_modulus_gpa": 17.989, "mean_coordination": 2.471, "mean_bond_length_angstrom": 2.437, "formation_energy_ev_per_atom": -0.021, "static_dielectric_constant": 11.426, "refractive_index": 2.896, "tauc_gap_ev": 1.555, "bulk_modulus_gpa": 13.138, "shear_modulus_gpa": 7.072, "electronic_dielectric_constant": 7.931, "hse06_gap_between_levels_at_gamma_ev": 1.633, "failures": [], "structure_from_the_learned_potential": {"cubic_cell_side_angstrom": 14.306, "positions_angstrom": {"As": [[7.714, 12.668, 1.589], [12.24, 2.169, 11.243], [6.392, 5.694, 6.846], [6.942, 6.914, 10.24], [14.187, 14.239, 13.565], [5.274, 12.061, 7.077], [14.28, 6.013, 10.614], [12.592, 2.509, 7.627], [12.953, 1.863, 0.161], [8.869, 12.052, 6.164], [11.598, 6.564, 1.475], [6.02, 3.684, 11.066], [4.374, 6.941, 4.429], [5.608, 2.166, 1.396], [9.535, 9.194, 11.642], [2.752, 12.639, 9.41], [2.362, 3.916, 11.028], [7.103, 9.223, 14.278], [2.003, 8.68, 13.794], [5.466, 0.514, 9.019], [1.142, 7.111, 6.625], [12.248, 9.334, 5.92], [12.1, 5.334, 12.858], [0.551, 13.902, 6.929], [5.697, 5.542, 14.157], [11.408, 0.321, 8.046], [2.28, 2.626, 2.988], [10.872, 12.855, 14.101], [9.719, 11.559, 10.837], [10.021, 2.429, 5.34], [9.068, 9.217, 8.216], [1.479, 10.611, 1.056], [5.388, 13.068, 0.882], [5.491, 10.397, 5.185], [12.248, 9.393, 3.404], [0.95, 7.429, 2.37], [4.773, 10.793, 1.746], [11.084, 4.302, 2.333], [7.868, 3.008, 4.18], [9.874, 6.255, 6.22], [12.063, 11.87, 5.728], [3.442, 5.838, 9.682], [0.974, 0.483, 2.937], [12.233, 6.358, 5.327], [3.557, 1.886, 6.672], [2.226, 11.833, 12.559], [1.876, 0.275, 0.613], [13.089, 12.75, 0.931]], "Se": [[5.936, 1.539, 6.854], [10.459, 0.976, 10.154], [2.035, 2.685, 0.589], [1.711, 7.525, 9.868], [12.613, 4.27, 4.192], [5.415, 4.459, 2.018], [7.839, 1.623, 2.197], [7.193, 10.284, 2.239], [13.091, 1.365, 2.545], [1.447, 6.112, 4.299], [6.835, 6.858, 4.808], [7.032, 12.543, 13.55], [13.971, 2.14, 9.567], [12.793, 7.442, 11.828], [4.135, 3.212, 12.483], [0.311, 9.333, 6.406], [10.907, 10.787, 8.874], [2.779, 13.946, 6.034], [4.799, 6.808, 11.391], [11.062, 4.273, 10.963], [1.016, 11.384, 10.526], [3.077, 7.26, 1.114], [14.206, 1.748, 6.019], [4.093, 11.817, 3.777], [9.315, 0.695, 6.872], [3.817, 8.727, 5.938], [9.529, 4.026, 7.086], [6.893, 1.45, 10.702], [4.076, 10.758, 8.739], [7.444, 11.958, 8.144], [7.274, 12.728, 4.612], [0.002, 12.435, 5.095], [10.745, 0.945, 14.063], [10.315, 7.983, 2.95], [8.992, 4.961, 3.328], [1.126, 5.236, 12.595], [3.753, 13.372, 11.53], [4.146, 5.179, 6.061], [13.587, 10.564, 0.065], [4.335, 1.366, 3.308], [7.168, 9.134, 11.158], [11.769, 12.04, 11.99], [3.766, 9.966, 12.745], [11.134, 11.53, 3.505], [13.537, 5.761, 7.244], [6.123, 7.747, 8.132], [9.439, 9.672, 14.007], [8.971, 9.567, 5.846], [7.16, 7.075, 1.105], [7.412, 4.196, 12.978], [10.338, 7.127, 8.426], [1.369, 9.62, 3.218], [3.377, 1.778, 9.096], [10.096, 6.099, 13.934]]}}, "structure_relaxed_by_dft": {"cubic_cell_side_angstrom": 14.356, "positions_angstrom": {"As": [[7.746, 12.722, 1.611], [12.288, 2.193, 11.141], [6.427, 5.764, 6.902], [6.96, 7.005, 10.37], [0.015, 0.111, 13.517], [5.267, 11.989, 7.133], [14.222, 6.081, 10.603], [12.686, 2.532, 7.437], [13.09, 1.963, 0.155], [8.89, 11.899, 6.279], [11.487, 6.623, 1.471], [6.001, 3.691, 11.151], [4.311, 6.927, 4.495], [5.621, 2.195, 1.371], [9.611, 9.298, 11.729], [2.8, 12.633, 9.462], [2.362, 4.006, 10.925], [7.182, 9.283, 0.013], [1.887, 8.602, 13.891], [5.599, 0.505, 9.088], [1.089, 7.136, 6.686], [12.243, 9.36, 5.915], [12.049, 5.392, 12.963], [0.666, 13.996, 6.828], [5.711, 5.545, 14.302], [11.57, 0.339, 7.957], [2.345, 2.64, 3.101], [11.047, 12.992, 14.018], [9.78, 11.623, 10.822], [10.106, 2.402, 5.225], [8.964, 9.144, 8.264], [1.522, 10.551, 1.103], [5.402, 13.08, 0.942], [5.496, 10.35, 5.236], [12.213, 9.377, 3.396], [0.872, 7.337, 2.47], [4.801, 10.759, 1.808], [11.139, 4.328, 2.348], [7.902, 2.922, 4.147], [9.803, 6.157, 6.166], [12.196, 11.939, 5.743], [3.45, 6.063, 9.756], [1.055, 0.49, 2.892], [12.187, 6.448, 5.364], [3.572, 1.974, 6.897], [2.266, 11.901, 12.648], [1.994, 0.484, 0.559], [13.275, 12.894, 0.79]], "Se": [[5.972, 1.757, 7.012], [10.447, 1.294, 9.864], [2.091, 2.917, 0.719], [1.668, 7.643, 10.001], [12.767, 4.455, 4.123], [5.513, 4.464, 2.127], [7.883, 1.627, 2.1], [7.223, 10.332, 2.284], [13.209, 1.4, 2.524], [1.522, 6.06, 4.416], [6.807, 6.864, 4.844], [7.08, 12.617, 13.654], [14.01, 2.317, 9.44], [12.769, 7.484, 11.892], [4.038, 3.326, 12.505], [0.268, 9.342, 6.379], [10.899, 10.675, 8.886], [2.941, 14.083, 6.036], [4.833, 6.838, 11.552], [11.086, 4.301, 11.047], [1.001, 11.52, 10.629], [2.935, 7.144, 1.148], [0.046, 1.797, 5.911], [4.098, 11.809, 3.833], [9.543, 0.516, 6.621], [3.788, 8.708, 6.037], [9.61, 3.926, 7.05], [6.857, 1.418, 10.896], [3.946, 10.671, 8.695], [7.433, 11.874, 8.256], [7.287, 12.616, 4.726], [0.094, 12.485, 5.043], [10.893, 1.06, 14.038], [10.219, 8.009, 2.993], [9.052, 4.937, 3.389], [0.943, 5.081, 12.525], [4.002, 13.143, 11.547], [4.173, 5.167, 6.159], [13.771, 10.71, 14.251], [4.414, 1.326, 3.284], [7.239, 9.256, 11.25], [11.878, 12.254, 11.86], [3.654, 9.899, 12.828], [11.236, 11.593, 3.545], [13.491, 5.812, 7.249], [6.022, 7.777, 8.277], [9.532, 9.691, 14.134], [8.851, 9.468, 5.902], [7.127, 7.137, 1.189], [7.359, 4.131, 13.113], [10.186, 7.015, 8.401], [1.281, 9.594, 3.244], [3.469, 1.674, 9.314], [9.992, 6.098, 13.989]]}}, "run_times": ["melt and quench on a learned NEP in LAMMPS, and an anneal on PET-MAD-S 1.6, 6 runs (98 to 102 atoms): 699 to 1,343 s each on 4 vCPUs (AMD EPYC, Intel Xeon).", "r²SCAN+rVV10 relaxation in VASP, 6 runs (98 to 102 atoms): 625 to 914 s each on 16 vCPUs (AMD EPYC, Intel Xeon).", "r²SCAN response to a field in VASP, 4 runs (98 to 102 atoms): 1,065 to 1,779 s each on 16 vCPUs (AMD EPYC, Intel Xeon).", "r²SCAN+rVV10 force constants in VASP, 4 runs (98 to 102 atoms): 441 to 704 s each on 16 vCPUs (AMD EPYC).", "r²SCAN+rVV10 elastic constants in VASP, 6 runs (98 to 102 atoms): 592 to 1,325 s each on 16 vCPUs (AMD EPYC, Intel Xeon).", "HSE06 levels in VASP, 4 runs (98 to 102 atoms): 174 to 189 s each on 16 vCPUs (AMD EPYC, Intel Xeon).", "r²SCAN optical spectrum in VASP, 4 runs (98 to 102 atoms): 357 to 457 s each on 16 vCPUs (Intel Xeon)."]}